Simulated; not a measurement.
{"formula": "C26H39Cl2N2O4Sc", "space_group": "C2", "property": "electric field gradients and quadrupole couplings", "method": {"name": "r²SCAN+rVV10", "program": "dft", "known_error": "In our tests on 74 crystals, 83 quadrupole couplings of various elements lay typically 10% from the measured ones, and within 25% four times in five, though small ones can be far off."}, "notes": ["The gradients are for atoms at rest. Vzz is the tensor's principal value of largest size. A coupling is the size of eQVzz/h, for the isotope's tabulated quadrupole moment Q (Stone, IAEA, INDC(NDS)-0833, 2021). A site's number counts its element's sites in the structure's order.", "Our tests had no ²H, and no ¹⁴N in a molecule. Where water or a CH₃, NH₃ or NH₄ group turns, a measured coupling is an average, and can be far smaller.", "The remaining notes are on the crystal's structure and ground state.", "In a crystal of molecules, the gap in r²SCAN+rVV10 was typically 35 to 45% narrower than by G₀W₀ in our tests."], "caution": "Some of these results are doubtful; see the notes after them.", "structure": {"cell": {"a": 11, "b": 14.118, "c": 8.283, "beta": 94}, "sites": [["N", "4c", 0.0993, -0.0025, 0.7716], ["H", "2a", 0, 0.6213, 0], ["H", "4c", 0.0208, 0.1789, 0.3614], ["H", "4c", 0.0338, 0.5167, 0.1909], ["H", "4c", 0.0706, 0.2758, 0.2491], ["H", "4c", 0.0607, 0.6548, 0.3871], ["H", "4c", 0.0651, 0.3712, 0.6202], ["H", "4c", 0.0966, 0.7085, 0.7832], ["H", "4c", 0.0922, 0.3185, 0.9948], ["H", "4c", 0.1001, 0.9513, 0.4255], ["H", "4c", 0.1171, 0.4327, 0.3097], ["H", "4c", 0.1188, 0.0934, 0.5785], ["H", "4c", 0.1217, 0.5708, 0.5282], ["H", "4c", 0.1433, 0.2738, 0.5444], ["H", "4c", 0.1634, 0.4627, 0.1151], ["H", "4c", 0.2037, 0.6746, 0.4922], ["H", "4c", 0.2102, 0.232, 0.0222], ["H", "4c", 0.2313, 0.3854, 0.8177], ["H", "4c", 0.2211, 0.6209, 0.202], ["H", "4c", 0.2123, 0.7737, 0.2352], ["H", "4c", 0.2415, 0.4382, 0.5267], ["Sc", "2a", 0, 0.0585, 0], ["C", "2a", 0, 0.6979, 0], ["C", "2a", 0, 0.898, 0], ["C", "4c", 0.0101, 0.2366, 0.7185], ["C", "4c", 0.0511, 0.8458, 0.8789], ["C", "4c", 0.0531, 0.7469, 0.877], ["C", "4c", 0.1002, 0.9062, 0.758], ["C", "4c", 0.1059, 0.3027, 0.6525], ["C", "4c", 0.1258, 0.4908, 0.224], ["C", "4c", 0.1447, 0.6205, 0.4337], ["C", "4c", 0.1475, 0.2667, 0.9339], ["C", "4c", 0.1678, 0.0346, 0.6387], ["C", "4c", 0.1712, 0.9495, 0.524], ["C", "4c", 0.2055, 0.312, 0.7921], ["C", "4c", 0.2056, 0.5702, 0.2982], ["O", "4c", 0.0679, 0.1944, 0.8622], ["O", "4c", 0.1474, 0.8689, 0.6276], ["Cl", "4c", 0.1935, 0.0683, 0.1656]], "relaxed_in": "r²SCAN+rVV10", "starting_structure": "a measured one from the Crystallography Open Database"}, "values": {"sites": {"N": {"Vzz_1e21_V_per_m2": 4.58, "asymmetry": 0.86, "isotope": "14N", "quadrupole_coupling_size_MHz": 2.26, "highest_NQR_line_MHz": 2.19}, "H1": {"Vzz_1e21_V_per_m2": 2.93, "asymmetry": 0.07, "isotope": "2H", "quadrupole_coupling_size_MHz": 0.203, "highest_NQR_line_MHz": 0.155}, "H2": {"Vzz_1e21_V_per_m2": 2.77, "asymmetry": 0.07, "isotope": "2H", "quadrupole_coupling_size_MHz": 0.192, "highest_NQR_line_MHz": 0.147}, "H3": {"Vzz_1e21_V_per_m2": 2.79, "asymmetry": 0.02, "isotope": "2H", "quadrupole_coupling_size_MHz": 0.193, "highest_NQR_line_MHz": 0.146}, "H4": {"Vzz_1e21_V_per_m2": 2.65, "asymmetry": 0.08, "isotope": "2H", "quadrupole_coupling_size_MHz": 0.183, "highest_NQR_line_MHz": 0.141}, "H5": {"Vzz_1e21_V_per_m2": 2.84, "asymmetry": 0.02, "isotope": "2H", "quadrupole_coupling_size_MHz": 0.196, "highest_NQR_line_MHz": 0.148}, "H6": {"Vzz_1e21_V_per_m2": 2.79, "asymmetry": 0.02, "isotope": "2H", "quadrupole_coupling_size_MHz": 0.193, "highest_NQR_line_MHz": 0.146}, "H7": {"Vzz_1e21_V_per_m2": 2.82, "asymmetry": 0.05, "isotope": "2H", "quadrupole_coupling_size_MHz": 0.195, "highest_NQR_line_MHz": 0.149}, "H8": {"Vzz_1e21_V_per_m2": 2.66, "asymmetry": 0.07, "isotope": "2H", "quadrupole_coupling_size_MHz": 0.184, "highest_NQR_line_MHz": 0.141}, "H9": {"Vzz_1e21_V_per_m2": 2.7, "asymmetry": 0.06, "isotope": "2H", "quadrupole_coupling_size_MHz": 0.186, "highest_NQR_line_MHz": 0.143}, "H10": {"Vzz_1e21_V_per_m2": 2.8, "asymmetry": 0.03, "isotope": "2H", "quadrupole_coupling_size_MHz": 0.194, "highest_NQR_line_MHz": 0.147}, "H11": {"Vzz_1e21_V_per_m2": 2.76, "asymmetry": 0.02, "isotope": "2H", "quadrupole_coupling_size_MHz": 0.191, "highest_NQR_line_MHz": 0.144}, "H12": {"Vzz_1e21_V_per_m2": 2.78, "asymmetry": 0.04, "isotope": "2H", "quadrupole_coupling_size_MHz": 0.192, "highest_NQR_line_MHz": 0.146}, "H13": {"Vzz_1e21_V_per_m2": 2.78, "asymmetry": 0.01, "isotope": "2H", "quadrupole_coupling_size_MHz": 0.192, "highest_NQR_line_MHz": 0.145}, "H14": {"Vzz_1e21_V_per_m2": 2.78, "asymmetry": 0.02, "isotope": "2H", "quadrupole_coupling_size_MHz": 0.192, "highest_NQR_line_MHz": 0.145}, "H15": {"Vzz_1e21_V_per_m2": 2.8, "asymmetry": 0.03, "isotope": "2H", "quadrupole_coupling_size_MHz": 0.194, "highest_NQR_line_MHz": 0.147}, "H16": {"Vzz_1e21_V_per_m2": 2.7, "asymmetry": 0.06, "isotope": "2H", "quadrupole_coupling_size_MHz": 0.186, "highest_NQR_line_MHz": 0.143}, "H17": {"Vzz_1e21_V_per_m2": 2.68, "asymmetry": 0.02, "isotope": "2H", "quadrupole_coupling_size_MHz": 0.185, "highest_NQR_line_MHz": 0.14}, "H18": {"Vzz_1e21_V_per_m2": 2.7, "asymmetry": 0.01, "isotope": "2H", "quadrupole_coupling_size_MHz": 0.187, "highest_NQR_line_MHz": 0.14}, "H19": {"Vzz_1e21_V_per_m2": 2.77, "asymmetry": 0.02, "isotope": "2H", "quadrupole_coupling_size_MHz": 0.191, "highest_NQR_line_MHz": 0.144}, "H20": {"Vzz_1e21_V_per_m2": 2.79, "asymmetry": 0.06, "isotope": "2H", "quadrupole_coupling_size_MHz": 0.193, "highest_NQR_line_MHz": 0.147}, "Sc": {"Vzz_1e21_V_per_m2": 2.76, "asymmetry": 0.85, "isotope": "45Sc", "quadrupole_coupling_size_MHz": 14.7, "highest_NQR_line_MHz": 2.9}, "C1": {"Vzz_1e21_V_per_m2": 2.78, "asymmetry": 0.04}, "C2": {"Vzz_1e21_V_per_m2": 5.9, "asymmetry": 0.66}, "C3": {"Vzz_1e21_V_per_m2": 4.3, "asymmetry": 0.15}, "C4": {"Vzz_1e21_V_per_m2": 2.12, "asymmetry": 0.98}, "C5": {"Vzz_1e21_V_per_m2": 3.4, "asymmetry": 0.08}, "C6": {"Vzz_1e21_V_per_m2": -3.82, "asymmetry": 0.46}, "C7": {"Vzz_1e21_V_per_m2": 0.8, "asymmetry": 0.71}, "C8": {"Vzz_1e21_V_per_m2": 0.42, "asymmetry": 0.74}, "C9": {"Vzz_1e21_V_per_m2": 0.45, "asymmetry": 0.64}, "C10": {"Vzz_1e21_V_per_m2": 4.66, "asymmetry": 0.21}, "C11": {"Vzz_1e21_V_per_m2": 2.34, "asymmetry": 0.23}, "C12": {"Vzz_1e21_V_per_m2": 4.96, "asymmetry": 0.12}, "C13": {"Vzz_1e21_V_per_m2": 1.17, "asymmetry": 0.87}, "C14": {"Vzz_1e21_V_per_m2": -0.76, "asymmetry": 0.53}, "O1": {"Vzz_1e21_V_per_m2": -19.3, "asymmetry": 0.72, "isotope": "17O", "quadrupole_coupling_size_MHz": 12.0, "highest_NQR_line_MHz": 3.31}, "O2": {"Vzz_1e21_V_per_m2": 15.3, "asymmetry": 0.69, "isotope": "17O", "quadrupole_coupling_size_MHz": 9.46, "highest_NQR_line_MHz": 2.63}, "Cl": {"Vzz_1e21_V_per_m2": 3.72, "asymmetry": 0.12, "Vzz_axis": "towards a neighbouring Sc", "isotope": "35Cl", "quadrupole_coupling_size_MHz": 7.35, "highest_NQR_line_MHz": 3.68}}}, "ground_state": {"method": "r²SCAN+rVV10", "program": "dft", "energy_above_hull_meV_per_atom": 182, "magnetic_order": "none"}, "notes_on_the_results": {"notes": ["Among the atoms of Cl, Vzz lies along 2 different directions.", "By Löwdin's projections, Cl's p orbital along the axis of Vzz holds 1.82 electrons, and the two across it 1.90 each on average. These counts move charge from anions to cations, so they compare only between sites with like neighbours, and to about 0.03 electron. In our tests an imbalance of under 0.2 electron followed the gradient poorly.", "Where the asymmetry is near 1, Vzz's sign and axis say little.", "The remaining notes are on the crystal's structure and ground state.", "Its volume ends 6% smaller than in the measured structure from which it began. The calculation leaves out thermal and zero-point expansion."]}, "run_times": {"this_property": ["r²SCAN+rVV10 single point with electric field gradients (74 atoms, 75 k-points): 27 s on 16 vCPUs (AMD EPYC).", "r²SCAN+rVV10 single point (74 atoms, 75 k-points): 37 s on 16 vCPUs (AMD EPYC).", "Together these used 17 vCPU-minutes."]}}